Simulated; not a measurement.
{"formula": "AgCuCdSiSe4", "space_group": "I-4", "property": "point defect", "of": {"defect": "F on Se's site"}, "method": {"name": "DD-RSH-CAM supercell at one k-point, with the atoms held where r²SCAN left them after a search in PBEsol, and corrected for its size", "program": "VASP 6.6.1, with our DFT code for the band gap and the permittivities, and pydefect 0.10.1 for the correction", "known_error": "Seventeen donors' levels were 0.19 eV from measured ones on average, but the six deeper than 0.1 eV were 0.4 off and the worst 1.7."}, "notes": ["Charges from +1 to −1 were calculated, in a supercell of 48 atoms whose images lie 10.8 Å apart. There, at one mean-value k-point, away from Γ, VASP relaxed eleven defect structures with PBEsol, and then, with r²SCAN, the best at each charge that the defect held. A relaxation stops, often at its first step in the second functional, once it is predicted to gain under 4 meV more in the first or 8 meV in the second, and that gain is counted. One that runs out of steps may have up to 50 meV left. The size correction (after Kumagai and Oba) uses a static permittivity of 10.1 to 11.6 by axis.", "Only the nearest neighbours are listed, so longer bonds may be left out.", "A shallow level's depth isn't the hybrid's own, since the model takes its mass and permittivity from the study in r²SCAN.", "The remaining notes are on the crystal's structure and ground state.", "r²SCAN puts Cu's and Ag's filled d levels too high, so such a compound's gap is typically 0.6 to 1.1 eV too narrow, and can close."], "caution": "Some of these results are doubtful; see the notes after them.", "values": {"host_band_gap_eV": 1.86, "stable_charges": [1, 0], "transition_levels": [{"charges": "+1/0", "above_valence_band_eV": 1.84, "below_conduction_band_eV": 0.01, "kind": "shallow donor"}]}, "structure": {"cell": {"a": 5.832, "c": 11.269}, "sites": [["Ag", "2a", 0, 0, 0], ["Cu", "2b", 0, 0, 0.5], ["Cd", "2c", 0, 0.5, 0.25], ["Si", "2d", 0, 0.5, 0.75], ["Se", "8g", 0.2054, 0.2622, 0.6265]], "relaxed_in": "r²SCAN", "starting_structure": "a calculated one from the Open Quantum Materials Database"}, "ground_state": {"method": "r²SCAN", "program": "our DFT code", "energy_above_hull_meV_per_atom": 12, "magnetic_order": "none"}, "notes_on_the_results": {"notes": ["VASP then ran DD-RSH-CAM on four of the defect's structures and on the perfect cell, with the atoms held. Those are the states that were stable in r²SCAN or might become so, and the hybrid hasn't tested any other charge. The valence-band top is the perfect cell's highest level, moved by r²SCAN's step from its k-point to the true top, and the gap of 1.9 eV is DD-RSH-CAM's by our DFT code. DD-RSH-CAM's share of exact exchange falls from 100% at short range to 12% at long range, which is the inverse of the crystal's electronic permittivity, and is half way between at 0.4 Å. In our tests DD-RSH-CAM gives Cu₂O its measured gap, but makes those of CuCl, CuBr and CuI 0.5 to 0.8 eV too wide.", "As the Fermi level rises through the gap, the defect's charge goes from +1 to 0. (+1/0) is shallow: no deeper state of its electron was found, and a hydrogen-like model with a calculated band mass of 0.13 free-electron masses binds it by roughly 0.014 eV. No negative state was found to be stable in the gap (though the crossing (+1/−1) lies only 0.20 eV inside the conduction band).", "Counting from the valence-band top, the study from r²SCAN's energies, in HSE06's gap of 1.4 eV, has (+1/0) shallow, about 0.014 eV from the conduction-band bottom by a hydrogen-like model.", "At a charge of +1, it has 1 Si at 1.61 Å, where Se had 1 Si at 2.30 Å, 1 Cu at 2.41 Å, 1 Ag at 2.63 Å and 1 Cd at 2.69 Å (of which 1 Ag is now 3.65 Å away, 1 Cu is now 3.48 Å away and 1 Cd is now 3.69 Å away), and lies 0.8 Å off the site, and one Cd atom has moved 0.7 Å away from the defect's site.", "At a charge of +1, DD-RSH-CAM leaves a force of 0.8 eV/Å, net of any in the perfect cell, on an atom, so that state might gain up to some tenths of an eV by relaxing."]}, "run_times": {"this_property": ["Our DFT code, r²SCAN DFPT permittivity and Born charges with their ground state (8 atoms, 200 k-points, further k-points of its own for the field's response): 57 s on 16 vCPUs (AMD EPYC).", "Our DFT code, RPA@r²SCAN dielectric matrix at one q-point with its ground state (8 atoms, 4 k-points, 799 empty bands, 150 eV screening cutoff): 18 s on 16 vCPUs (AMD EPYC).", "Our DFT code, DD-RSH-CAM single point (8 atoms, 75 k-points): 52 s on 16 vCPUs (AMD EPYC).", "Our DFT code, DD-RSH-CAM's screened stand-in single point with band energies (8 atoms, 75 k-points, bands at 1 k-point): 70 s on 16 vCPUs (AMD EPYC).", "Our DFT code, r²SCAN single point (8 atoms, 4×4×4 k-mesh): 8 s on 4 vCPUs (AMD EPYC).", "Our DFT code, HSE06 single point with band energies (8 atoms, 75 k-points, bands at 1 k-point): 58 s on 16 vCPUs (AMD EPYC).", "Our DFT code, r²SCAN single point with band energies (8 atoms, 5×5×5 k-mesh, bands at 4 k-points): 15 s on 4 vCPUs (AMD EPYC).", "Our DFT code, r²SCAN DFPT Γ-point phonons, permittivity and Born charges with their ground state (8 atoms, 200 k-points, further k-points of its own for the field's response): 75 s on 16 vCPUs (AMD EPYC).", "pydefect, finite-size charge corrections, 12 runs: 2 to 3 s each on 4 vCPUs (AMD EPYC), summing to 27 s.", "Its runs, timed or not, include those on the perfect crystal, and the semilocal search for the defect's structures."]}}